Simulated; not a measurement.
{"formula": "Zn3Se2S", "space_group": "Cc", "property": "point defect", "of": {"defect": "S vacancy"}, "method": {"name": "DD-RSH-CAM supercell at one k-point, with the atoms held where r²SCAN left them after a search in PBEsol, and corrected for its size", "program": "VASP 6.6.1, with our DFT code for the band gap and the permittivities, and pydefect 0.10.1 for the correction", "known_error": "Seven anion vacancies' levels were 0.2 eV from measured ones on average."}, "notes": ["The remaining notes are on the crystal's structure and ground state.", "The gap in r²SCAN is typically 20 to 30% too narrow, by our tests."], "structure": {"cell": {"a": 6.825, "b": 11.823, "c": 6.822, "beta": 109.44}, "sites": [["Zn", "4a", 0, 0.0775, 0], ["Zn", "4a", 0.0034, 0.2432, 0.513], ["Zn", "4a", 0.0186, 0.4165, 0.0135], ["Se", "4a", 0.3817, 0.084, 0.1335], ["Se", "4a", 0.3826, 0.2521, 0.6334], ["S", "4a", 0.3823, 0.4187, 0.1342]], "relaxed_in": "r²SCAN", "starting_structure": "a calculated one from the Alexandria database"}, "values": {"host_band_gap_eV": 3.31, "stable_charges": [2, 0, -2], "transition_levels": [{"charges": "+2/0", "above_valence_band_eV": 1.71, "below_conduction_band_eV": 1.6}, {"charges": "0/-2", "above_valence_band_eV": 2.99, "below_conduction_band_eV": 0.32}]}, "ground_state": {"method": "r²SCAN", "program": "our DFT code", "energy_above_hull_meV_per_atom": 5, "magnetic_order": "none"}, "notes_on_the_results": {"notes": ["Charges from +2 to −4 were calculated, in a supercell of 48 atoms whose images lie 10.4 Å apart. There, at one mean-value k-point, away from Γ, VASP relaxed 19 defect structures with PBEsol, and then, with r²SCAN, the best at each charge that the defect held. A relaxation stops, often at its first step in the second functional, once it is predicted to gain under 4 meV more in the first or 8 meV in the second, and that gain is counted. One that runs out of steps may have up to 50 meV left. The size correction (after Kumagai and Oba) uses a static permittivity of 9.2.", "VASP then ran DD-RSH-CAM on five of the defect's structures and on the perfect cell, with the atoms held. Those are the states that were stable in r²SCAN or might become so, and the hybrid hasn't tested any other charge. The valence-band top is the perfect cell's highest level, moved by r²SCAN's step from its k-point to the true top, and the gap of 3.3 eV is DD-RSH-CAM's by our DFT code. DD-RSH-CAM's share of exact exchange falls from 100% at short range to 16% at long range, which is the inverse of the crystal's electronic permittivity, and is half way between at 0.4 Å.", "As the Fermi level rises through the gap, the defect's charge goes from +2 to 0, then −2. (+2/0) lies 1.71 eV above the valence-band top and 1.60 eV below the conduction-band bottom. It takes more than one electron at once (negative U), and there the charge +1 lies 0.41 eV higher. (0/−2) lies 2.99 eV above the valence-band top and 0.32 eV below the conduction-band bottom. It takes more than one electron at once (negative U), and there the charge −1 lies 0.17 eV higher.", "Counting from the valence-band top, the study from r²SCAN's energies, in HSE06's gap of 2.7 eV, has (+2/0) at 1.37 eV; (0/−2) at 2.39 eV. That puts (+2/0) 1.30 eV and (0/−2) 0.29 eV below HSE06's conduction-band bottom.", "At a charge of +2, its 4 nearest Zn (at first 2.35 Å away) move about 0.65 Å outwards. At a charge of 0, its 4 nearest Zn (at first 2.35 Å away) move by up to 0.6 Å outwards and 0.5 Å inwards. At a charge of −2, its 4 nearest Zn (at first 2.35 Å away) move by 0.4 to 0.6 Å inwards."]}, "run_times": {"this_property": ["Our DFT code, r²SCAN DFPT permittivity and Born charges with their ground state (12 atoms, 4×4×4 k-mesh, 6×6×6 k-mesh for the density and further k-points of its own for the field's response): 1.8 min on 16 vCPUs (AMD EPYC).", "Our DFT code, RPA@r²SCAN dielectric matrix at one q-point with its ground state (12 atoms, 3 k-points, 1,083 empty bands, 150 eV screening cutoff): 39 s on 16 vCPUs (AMD EPYC).", "Our DFT code, DD-RSH-CAM single point (12 atoms, 36 k-points): 78 s on 16 vCPUs (AMD EPYC).", "Our DFT code, DD-RSH-CAM's screened stand-in single point with band energies (12 atoms, 36 k-points, bands at 1 k-point): 69 s on 16 vCPUs (AMD EPYC).", "Our DFT code, r²SCAN single point (12 atoms, 36 k-points): 8 s on 4 vCPUs (AMD EPYC 9R45).", "Our DFT code, HSE06 single point with band energies (12 atoms, 36 k-points, bands at 1 k-point): 87 s on 16 vCPUs (AMD EPYC).", "Our DFT code, r²SCAN single point with band energies (12 atoms, 80 k-points, bands at 4 k-points): 19 s on 4 vCPUs (Intel Xeon).", "Our DFT code, r²SCAN DFPT Γ-point phonons, permittivity and Born charges with their ground state (12 atoms, 4×4×4 k-mesh, 6×6×6 k-mesh for the density and further k-points of its own for the field's response): 2.6 min on 16 vCPUs (AMD EPYC).", "pydefect, finite-size charge corrections, 26 runs: 2 s each on 4 vCPUs, summing to 52 s.", "Its runs, timed or not, include those on the perfect crystal, and the semilocal search for the defect's structures."]}}